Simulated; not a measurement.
{"film": "amorphous InGaZnO₄", "defect": "an added O₂ molecule", "series": "O₂ molecules in amorphous InGaZnO₄, from site to site", "method": "Plane-wave PAW DFT in our DFT code, at the one k-point (¼, ¼, ¼) and at the film's own fixed lattice. r²SCAN found the structures, with the middle of a smooth cutoff at 330 eV in the searches and then at 540 eV. HSE06, DD-PBE0 and HISS are single points at those structures, at 510 eV. DD-PBE0 has 1/ε∞ = 0.276 of exact exchange, by the film's calculated ε∞, and HISS is a double range-separated hybrid. An even number of electrons was relaxed without spin, and then tested for a lower magnetic state in r²SCAN, but not in the hybrids. \"HSE06, relaxed\" is no single point, but has each structure converged again in HSE06. At each charge DFT relaxed starting structures about the site. Where a first round of those gave a form of the wanted sort, with an even number of electrons, a learned potential proposed more. The lowest form of that sort was taken, which needn't be the lowest in the cell. Where hops were searched, it then settled, step by step, into any lower minimum that it reaches with its charge kept, either over less than 0.2 eV or, if that minimum is no hop away, by a way no higher than its lowest hop. The film wasn't annealed about it. The two added O stay bonded: as a molecule at 0, a superoxide at −1 and a peroxide at −2. Unlike other even forms, the molecule was relaxed with spin, as a triplet, and has to keep at least 1.4 of its spin of 2 on its own atoms. Two separate added O may lie lower, and so may the charge −4, as two oxide ions. The first starts lay within about 3.5 Å of the chosen O, and were followed wherever they relaxed to. No dispersion correction was added, which would lower a molecule's energy in the film. Its turning and rattling are treated as harmonic vibrations, which is crude in a wide void. A formation energy has the Fermi level at the same method's conduction edge, counts O from ½O₂ at rest, and has Kumagai and Oba's correction for a charge's images. A level (q/q′) is the Fermi level at which those charges' lowest forms tie. Unless they say otherwise, levels are counted from the same method's conduction edge in the perfect cell, with its atoms at rest, so a positive one is in the band. The valence edge is that cell's highest filled level, and a level under it means that the holes would rather be in the band. Two charges' forms may lie at different places, and what is calculated from both then includes the energy of that move. The edges are from a 2×2×2 mesh through Γ. Electrons that spread over more than a quarter of the atoms are the band's, and give no value. Atoms' charges and spins, lengths and harmonic wavenumbers are r²SCAN's, the last with all but the defect's own atoms held. A free energy adds the ideal gases, those atoms' modes and an O₂'s spin states, less the chosen O's three modes for each O of the film that those atoms include or replace, and no other change in the film's vibrations or edges. To see whether the glass itself had relaxed, each of r²SCAN's forms was undone and relaxed, which can miss a gain. A form one hop away wasn't, and may include one. It's the end of a hop that was recorded, and others may end lower. In, Ga and Zn count as bonded to O, F or N within 2.65, 2.35 and 2.5 Å, and to Cl within 0.35 more. Two anions are bonded within 2.1 Å, or 2.3 with Cl. A metal's count of O leaves out an added O₂. Its bond to O is broken or made if it passes that length by 0.15 Å on both sides. Coordinates are in Å from the middle of the defect's anions, or from the O that has most of a lone hole, as are a form's distances to the chosen site and to other forms. The film's change leaves out any atom that is added or taken out, with its bonds.", "film's_making": "The film is modelled by 8 cubic, periodic and stoichiometric cells of 168 atoms, with no surface and no hydrogen of their own. A learned potential cooled each from a melt, at 10 K/ps from 1,900 to 700 K, at no pressure. r²SCAN relaxed the cells to zero pressure, though a cube keeps a shear stress of about 1 GPa, and aged them: it put a vacancy (neutral, and +2) or a proton at each O, or a hydride beside each metal atom, relaxed, undid that and relaxed again, and kept any form that was over 0.04 eV lower with no O–O or metal–metal bond. A wider search can still find lower ones. A sputtered or ALD film isn't made so, and its structure may differ.", "known_errors": "At 30 sites of ten such defects in three compositions, r²SCAN's search was repeated with up to twice the starts and other random shakes. Of their 55 forms, 51 kept their energy within 0.05 eV. The other four differed by 0.3 to 0.5 eV (20 to 35% of r²SCAN's mean gap), two each way, so a search can miss a lower form. In cells four times as large, relaxed again in r²SCAN at the lower cutoff and with no new search, 55 formation energies moved by 0.13 eV, and 39 levels by 0.12 (root mean squares; both about 9% of that gap). Those of charged added O, of two holes and of two trapped electrons moved by up to 0.5. At the same structures, 16 r²SCAN levels differed in VASP by 0.04 eV, and 47 formation energies by 0.08 (root mean squares; 3 and 6% of that gap). From each method's conduction edge, 27 two-electron levels of added O, and of N, F or Cl in an O's place, lay on average 0.60 eV higher in r²SCAN than in the RPA with G₀W₀'s edge, and 0.42 higher in HSE06 (20 and 14% of G₀W₀'s gap). DD-PBE0's and HISS's differed from the RPA's by 2 and 4% of it (root mean squares).", "lab_check": "No energy or level of this defect in an amorphous film was compared with a measurement, so those and their trends with composition are unchecked. We found no sound measured energy of a peroxide of In, Ga or Zn. In crystals, the enthalpies of making Li₂O₂, SrO₂ and BaO₂ from their metals' oxides and O₂ were compared with measured ones, at 298 K and with r²SCAN's harmonic modes. HSE06's were too high by 0.29 eV for each added O (a root mean square; 49% of their size), which misses our bar of 0.2 eV, DD-PBE0's by 49%, HISS's by 41% and r²SCAN's by 27%. HSE06's changes between metals were off by 17% of the measured changes, within our bar of 50%. HSE06's gap of amorphous InGaZnO₄ is 21% under measured ones, and DD-PBE0's and HISS's are 8 to 9% over.", "cell": {"atoms": "In24 Ga24 Zn24 O96", "side_Å": 12.93, "film's_density_g/cm³": 5.84}, "site": "cell 1, site 133, an O that was chosen beside its cell's widest void", "cell's_gap_eV": {"r²SCAN": 1.29, "HSE06": 2.4, "DD-PBE0": 3.35, "HISS": 3.29, "HSE06, relaxed": 2.44}, "calculated_static_permittivity_in_the_correction": 13.1, "charges": [{"charge": "0", "starting_structures": "28", "it_is": "a triplet O₂ molecule", "bonds": ["O–O at 1.207 Å"], "its_anions": [{"atom": "O", "its_metals_(and_how_many_O_each_has)": "none", "Bader_charge_e": -0.01, "spin": 0.97}, {"atom": "O", "its_metals_(and_how_many_O_each_has)": "none", "Bader_charge_e": -0.05, "spin": 0.95}], "from_the_chosen_site_Å": 3.1, "film's_change": {"furthest_move": "O by 0.13 Å"}, "atoms_within_3.5_Å_xyz": "O 0.02 0.58 -0.18; O -0.02 -0.58 0.18; O -0.06 1.08 2.80; O 2.22 -1.60 -1.56; O -2.55 1.64 -0.90; O 2.50 1.48 -1.24; O -2.64 -1.26 -1.24; O -2.65 -0.26 1.86; Zn -2.81 -1.72 0.61; O 1.39 -3.02 1.04; Zn -3.07 1.37 0.92", "its_own_atoms'_wavenumbers_cm⁻¹": [1594, 133, 126, 95, 83, 68], "formation_energy_eV": {"r²SCAN": -0.05, "HSE06": 0.24, "DD-PBE0": 0.23, "HISS": 0.19, "HSE06, relaxed": 0.24}, "to_add_for_a_free_energy_eV": {"against": "0.2 bar of O₂", "100 °C": 0.56, "250 °C": 0.77}}, {"charge": "−1", "starting_structures": "14", "it_is": "a superoxide ion", "bonds": ["O–O at 1.323 Å"], "its_anions": [{"atom": "O", "its_metals_(and_how_many_O_each_has)": "In at 2.32 Å (4 O), In at 2.45 Å (5 O)", "Bader_charge_e": -0.4, "spin": 0.44}, {"atom": "O", "its_metals_(and_how_many_O_each_has)": "In at 2.32 Å (4 O)", "Bader_charge_e": -0.36, "spin": 0.49}], "from_the_chosen_site_Å": 3.94, "film's_change": {"furthest_move": "O by 1.41 Å", "move_over_0.5_Å": "3 O, 1 Zn and 2 In", "bonds_broken": "3 In–O and 1 Zn–O", "bonds_made": "3 In–O and 1 Zn–O"}, "its_own_atoms'_wavenumbers_cm⁻¹": [1163, 455, 292, 218, 192, 131], "formation_energy_eV": {"r²SCAN": -0.35, "HSE06": -0.13, "DD-PBE0": -0.56, "HISS": -0.67, "HSE06, relaxed": -0.18}, "of_which_the_images'_correction_in_r²SCAN_eV": 0.06, "to_add_for_a_free_energy_eV": {"against": "0.2 bar of O₂"}}, {"charge": "−2", "starting_structures": "49", "it_is": "a peroxide ion", "bonds": ["O–O at 1.491 Å"], "its_anions": [{"atom": "O", "its_metals_(and_how_many_O_each_has)": "In at 2.24 Å (4 O), In at 2.29 Å (5 O)", "Bader_charge_e": -0.64}, {"atom": "O", "its_metals_(and_how_many_O_each_has)": "Ga at 1.92 Å (3 O), In at 2.23 Å (4 O)", "Bader_charge_e": -0.76}], "from_the_chosen_site_Å": 4.02, "film's_change": {"furthest_move": "O by 1.52 Å", "move_over_0.5_Å": "7 O, 2 Zn, 1 Ga and 2 In", "bonds_broken": "4 In–O, 1 Ga–O and 2 Zn–O", "bonds_made": "4 In–O and 1 Zn–O"}, "atoms_within_3.5_Å_xyz": "O -0.38 0.61 -0.20; O 0.38 -0.61 0.20; Ga 0.12 -1.23 2.00; In 1.26 1.66 -1.28; In -1.72 1.42 1.47; In 1.77 -1.62 -1.23; O 1.16 -0.07 -2.51; O -1.61 -0.59 2.32; O 0.43 1.89 2.26; O 1.69 -0.81 2.78; O 2.80 1.96 0.08; O -2.24 2.33 -1.27", "its_own_atoms'_wavenumbers_cm⁻¹": [843, 578, 407, 286, 243, 144], "highest_filled_Kohn–Sham_level,_where_it's_over_the_valence_edge_and_lies_at_the_defect,_from_the_conduction_edge_eV": {"r²SCAN": -0.81, "HSE06, relaxed": -1.88}, "formation_energy_eV": {"r²SCAN": -0.63, "HSE06": -0.52, "DD-PBE0": -1.35, "HISS": -1.48, "HSE06, relaxed": -0.65}, "of_which_the_images'_correction_in_r²SCAN_eV": 0.36, "to_add_for_a_free_energy_eV": {"against": "0.2 bar of O₂"}}], "between_the_charges'_forms_in_r²SCAN_Å": {"0 and −1": 2.3, "0 and −2": 2.4, "−1 and −2": 0.1}, "levels_from_the_conduction_edge_eV": {"(0/−2)": {"r²SCAN": -0.29, "HSE06": -0.38, "DD-PBE0": -0.79, "HISS": -0.83, "HSE06, relaxed": -0.44}, "(0/−1)": {"r²SCAN": -0.3, "HSE06": -0.37, "DD-PBE0": -0.79, "HISS": -0.86, "HSE06, relaxed": -0.41}, "(−1/−2)": {"r²SCAN": -0.28, "HSE06": -0.39, "DD-PBE0": -0.79, "HISS": -0.8, "HSE06, relaxed": -0.47}}, "correlation_energy_U,_the_second_electron's_level_less_the_first's_eV": {"r²SCAN": 0.02, "HSE06": -0.02, "DD-PBE0": 0.0, "HISS": 0.06, "HSE06, relaxed": -0.06}, "stablest_of_these_charges_at_the_conduction_edge,_before_any_hop": {"r²SCAN": "−2", "HSE06": "−2", "DD-PBE0": "−2", "HISS": "−2", "HSE06, relaxed": "−2"}, "those_methods_agree_on_it": true, "notes": ["At charge −1, the film doesn't go back once the defect is undone, but in r²SCAN stays 0.42 eV over where it began.", "At charge −2, the film doesn't go back once the defect is undone, but in r²SCAN stays 0.34 eV over where it began."], "note_on_the_runs": "A run of rough relaxations has up to four, with the time of all and the steps of the longest.", "run_times": ["rough r²SCAN relaxations of a search, in our DFT code, 31 runs (170 atoms): 155 to 1,910 s each on 8 vCPUs (AMD EPYC, Intel Xeon).", "relaxations with a learned potential, and not DFT, 2 runs (170 atoms): 5 to 6 s each on one shared H100.", "rough r²SCAN relaxations of a search, in our DFT code, 10 runs (168 to 170 atoms): 51 to 1,053 s each on 4 vCPUs (AMD EPYC, Intel Xeon).", "r²SCAN relaxation and single point, in our DFT code (170 atoms): 1,343 s on 16 vCPUs (Intel Xeon).", "single points in HSE06, DD-PBE0, HISS, with the search for lower states, in our DFT code, 3 runs (170 atoms): 76 to 210 s each on one H100.", "HSE06 relaxation and single point, in our DFT code, 3 runs (170 atoms): 37 to 76 s each on one H100.", "r²SCAN force constants by finite differences, in our DFT code, 4 runs (168 to 170 atoms): 598 to 1,667 s each on 8 vCPUs (AMD EPYC, Intel Xeon).", "r²SCAN relaxation and single point, in our DFT code, 5 runs (168 to 170 atoms): 159 to 330 s each on 8 vCPUs (AMD EPYC, Intel Xeon).", "the molecule O₂ in each method, in our DFT code (2 atoms): 231 s on 8 vCPUs (AMD EPYC).", "single points in HSE06, DD-PBE0, HISS, with the search for lower states, in our DFT code (168 atoms): 60 s on one H200.", "HSE06 relaxation and single point, in our DFT code (168 atoms): 20 s on one H200.", "single points in r²SCAN, HSE06, DD-PBE0, HISS, with the search for lower states, in our DFT code (168 atoms): 117 s on one H200.", "single points in HSE06, with the search for lower states, in our DFT code (168 atoms): 53 s on one H200."]}